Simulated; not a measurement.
{"formula": "CdGeP2", "space_group": "I-42d", "property": "point defect", "of": {"defect": "O on P's site"}, "method": {"name": "r²SCAN supercell at one k-point, searched from several starting structures in PBEsol, corrected for its size, and set against HSE06's band edges", "program": "VASP 6.6.1, with our DFT code for the band edges and the permittivity, and pydefect 0.10.1 for the correction", "known_error": "Twenty donors' levels were 0.15 eV from measured ones on average, but the seven deeper than 0.1 eV were 0.4 off and the worst 1.4; formation energies were 0.5 eV off for Schottky and Frenkel pairs, nearly all in halides, and a like calculation of neutral oxygen vacancies was 0.8 eV off."}, "notes": ["Charges from +1 to −1 were calculated, in a supercell of 48 atoms whose images lie 10.6 Å apart. There, at one mean-value k-point, away from Γ, VASP relaxed eight defect structures with PBEsol, and then, with r²SCAN, the best at each charge that the defect held. A relaxation stops, often at its first step in the second functional, once it is predicted to gain under 4 meV more in the first or 8 meV in the second, and that gain is counted. One that runs out of steps may have up to 50 meV left. The size correction (after Kumagai and Oba) uses a static permittivity of 13.2 to 13.3 by axis.", "O₂ is taken as no richer than at 1000 K and 1 bar, and all else is at 0 K.", "The remaining notes are on the crystal's structure and ground state.", "The gap in r²SCAN is typically 20 to 30% too narrow, by our tests."], "caution": "Some of these results are doubtful; see the notes after them.", "values": {"host_band_gap_eV": 1.67, "stable_charges": [1, 0, -1], "transition_levels": [{"charges": "+1/0", "above_valence_band_eV": 0.81, "below_conduction_band_eV": 0.85}, {"charges": "0/-1", "above_valence_band_eV": 0.86, "below_conduction_band_eV": 0.81}], "formation_energy_with_fermi_level_at_valence_band_top_eV": {"+1": 1.2, "0": 2.01, "-1": 2.87}, "formation_energy_with_fermi_level_in_mid_gap_eV": 2.01, "growth_for_these_energies": {"favours_the_defect": "most", "chemical_potentials_from_elements_at_0_K_eV": {"O": -3.24, "P": -0.32}, "in_equilibrium_with": ["elemental Ge", "solid Cd₃P₂ from the Materials Project", "solid Cd₂P₂O₇ from the Materials Project"]}, "unpaired_electrons": {"+1": 0, "0": 1, "-1": 0}, "capture_of_a_carrier": {"charge_before": 1, "captures": "electron", "zero_phonon_line_eV": 0.86, "relaxation_energy_eV": 0.66, "mean_phonon_energy_meV": 11, "huang_rhys_factor": 58.0, "classical_barrier_to_nonradiative_capture_eV": 0.01, "emission_peak_if_radiative_eV": null, "emission_width_at_300_K_eV": null}}, "structure": {"cell": {"a": 5.76, "c": 10.828}, "sites": [["Cd", "4a", 0, 0, 0], ["Ge", "4b", 0, 0, 0.5], ["P", "8d", 0.2834, 0.25, 0.125]], "relaxed_in": "r²SCAN", "starting_structure": "a measured one from the Crystallography Open Database"}, "ground_state": {"method": "r²SCAN", "program": "our DFT code", "energy_above_hull_meV_per_atom": 0, "magnetic_order": "none"}, "notes_on_the_results": {"notes": ["Aligned by the mean electrostatic potential, HSE06's valence-band top lies 0.26 eV below r²SCAN's, and its conduction-band bottom 0.15 eV above r²SCAN's, whose gap is 1.26 eV with the supercell's settings. Unless it is said below, a deep level stays put while those edges move, so its depth changes by that edge's shift.", "At a charge of +1, it has 2 Ge at 1.90 Å, where P had 2 Ge at 2.34 Å and 2 Cd at 2.56 Å, and lies 0.5 Å off the site. At a charge of 0, with one unpaired electron and 40% of the atoms' spin on one Ge, it has 1 Ge at 1.83 Å and 2 Cd at 2.32 Å, where P had 2 Ge at 2.34 Å and 2 Cd at 2.56 Å, and lies 0.5 Å off the site. At a charge of −1, it has 1 Ge at 1.80 Å and 2 Cd at 2.29 Å, where P had 2 Ge at 2.34 Å and 2 Cd at 2.56 Å, and lies 0.8 Å off the site.", "At a charge of +1 the defect can capture an electron from the conduction-band bottom, which frees 0.86 eV. The atoms then move, by 10.4 amu^½ Å in mass-weighted distance, and give 0.66 eV to phonons, so the emission peaks at 0.19 eV. Of that relaxation, 0.03 eV is the correction for the cell's size, mostly for the ions' polarisation beyond it. The motion and its forces are only those within the cell. By the forces that set off that motion, the phonons' mean energy is 11 meV, and so the Huang–Rhys factor is 58. That makes the band 0.21 eV wide at half its height in the cold, and 0.44 eV at 300 K. The two states' parabolas cross 0.01 eV up, which is the classical barrier to capture without light. Any error in HSE06's gap passes into these energies. Stiff modes rule the phonons' mean energy, so the Huang–Rhys factor is a lower bound. By these energies so much of what the capture frees goes to phonons that it would hardly give light, so its peak and width are only for information. In our tests in GaN, this method's emission peaks were 0.15 to 0.9 eV too low.", "The charge 0 is stable by only 0.02 eV, which is within this method's error, so it may not be stable at all. Only the nearest neighbours are listed, so longer bonds may be left out."]}, "run_times": {"this_property": ["Our DFT code, r²SCAN single point (8 atoms, 75 k-points): 7 s on 4 vCPUs (Intel Xeon).", "Our DFT code, HSE06 single point with band energies (8 atoms, 75 k-points, bands at 3 k-points): 31 s on 16 vCPUs (AMD EPYC).", "Our DFT code, r²SCAN single point with band energies (8 atoms, 5×5×5 k-mesh, bands at 4 k-points): 11 s on 4 vCPUs (Intel Xeon).", "Our DFT code, r²SCAN DFPT Γ-point phonons, permittivity and Born charges with their ground state (8 atoms, 147 k-points, 256-point k-mesh for the field's response in a reduced basis): 2.2 min on 16 vCPUs (AMD EPYC).", "Our DFT code, r²SCAN DFPT permittivity and Born charges with their ground state (8 atoms, 600 k-points, 1,152-point non-uniform k-mesh for the field's response in a reduced basis): 15 min on 16 vCPUs (Intel Xeon).", "pydefect, finite-size charge corrections, 8 runs: 2 s each on 4 vCPUs, summing to 16 s.", "Its runs, timed or not, include those on the perfect crystal, and any on an element, but not those behind its hull of competing phases."]}}